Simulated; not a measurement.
{"formula": "Al8SbAs7", "space_group": "F-43m", "property": "a dopant's or impurity's charge states, levels and formation energy", "of": {"defect": "F on As's site", "site": ["As", "24g", 0.5005, 0.25, 0.25]}, "series": ["Guests on As's site in Al8SbAs7 (F-43m)", "F on As's site in different crystals"], "results": {"r²SCAN": {"method": {"name": "r²SCAN supercell at one k-point, searched from several starting structures in PBEsol, corrected for its size, and set against HSE06's band edges, with the energies of the states that are stable or nearly so from a larger supercell of 128 atoms at four k-points", "program": "VASP 6.6.1 for the supercells and the alignment of the band edges, and our DFT code for the host's permittivities, gap in HSE06 and competing phases, with our own scripts for the search, the relaxations and the size correction", "known_error": "As it's run here, against 16 measured levels of s and p elements on a site (12 in Si or Ge), this method was 0.09 eV off on average, or 7% of the gap (34% at worst), where guessing mid-gap is 31% off. That passed our mark. It gave no value for 2 more. The tests of the method as it's run here weren't blind: the calculation, and our rules for which values count, were refined after results on those cases had been seen, though nothing was fitted to them. Formation energies were checked only for 8 interstitial 3d metals in Si, and were 0.43 eV (16%) from measured ones on average, and mostly too low.", "formation_energies": "They are VASP's, all raised by 0.03 eV, which is our DFT code's difference from it on single points at a charge of 0, each with its own elements. That is because VASP's PAW files here are lighter."}, "values": {"host_band_gap_in_HSE06_eV": 1.65, "stable_charges": [2, 0], "transition_levels": [{"charges": "+2/0", "above_valence_band_eV": 0.61, "below_conduction_band_eV": 1.04}], "formation_energy_with_fermi_level_at_valence_band_top_eV": {"+2": 1.12, "+1": 1.92, "0": 2.35, "-1": 4.26, "-2": 6.04}, "formation_energy_with_fermi_level_in_mid_gap_eV": 2.35, "growth_for_these_energies": {"favours_the_defect": "most", "chemical_potentials_from_elements_at_0_K_eV": {"F": -5.17, "As": -1.25}, "in_equilibrium_with": ["the phases into which the crystal would decompose, in its place", "elemental Al", "solid AlAs from the Materials Project", "solid AlF₃ from the Materials Project"]}, "capture_of_a_carrier": {"check_of_the_relaxation_energy": {"method": "r²SCAN in VASP, on its own structures, corrected for each cell's size", "in_128_atoms_with_four_k_points_eV": 0.37}, "charge_before": 2, "captures": "electron", "zero_phonon_line_eV": 0.86, "mean_phonon_energy_meV": 16, "huang_rhys_factor": 20.4, "classical_barrier_to_nonradiative_capture_eV": 0.21, "emission_peak_if_radiative_eV": 0.53, "emission_width_at_300_K_eV": 0.32}}, "bader_charges": {"method": "Bader's partition of r²SCAN's density in our DFT code, on VASP's structures and spins, in units of e. They are usually much smaller than formal charges.", "by_the_cell's_charge": {"+2": {"guest": -0.97, "atom_that_it_replaces": -2.09, "nearest_neighbours": [{"element": "Al", "count": 2, "mean_charge": 2.18, "in_the_perfect_crystal": 2.06}]}, "0": {"guest": -1.0, "atom_that_it_replaces": -2.09, "nearest_neighbours": [{"element": "Al", "count": 2, "mean_charge": 2.16, "in_the_perfect_crystal": 2.09}]}}}, "second_code": {"method": "Our DFT code repeated the stable states in r²SCAN as single points on VASP's structures and spins, with its own PAW files and its own energies of the elements. It then searched each for a lower electronic state, with the spin free and the atoms held. The structures, the band edges, any change in a larger supercell and any hydrogen-like estimate are taken from the first calculation, so those aren't checked.", "levels_above_valence_band": {"(+2/0)": {"VASP_eV": 0.61, "dft_eV": 0.63, "difference_as_percent_of_the_gap": 0.7}}, "formation_energy_from_the_elements_in_mid_gap": {"VASP_eV": -1.6, "dft_eV": -1.57, "difference_as_percent": 1.9}, "search_by_charge": {"+2": "It found no state more than 0.05 eV lower.", "0": "It found no state more than 0.05 eV lower."}}}, "HSE06": {"method": {"name": "HSE06 supercell at one k-point, with the atoms relaxed from where r²SCAN left them after a search in PBEsol, and corrected for its size, with r²SCAN's changes of energy in a larger supercell of 128 atoms at four k-points", "program": "Our DFT code, after the semilocal runs in VASP 6.6.1, with our own scripts for the search, the relaxations and the size correction", "known_error": "As it's run here, against 18 measured levels of s and p elements on a site (13 in Si or Ge), this method was 0.08 eV off on average, or 9% of the gap (36% at worst), and mostly too high, where guessing mid-gap is 32% off. That passed our mark. The tests of the method as it's run here weren't blind: the calculation, and our rules for which values count, were refined after results on those cases had been seen, though nothing was fitted to them."}, "values": {"host_band_gap_eV": 1.66, "stable_charges": [2, 0], "transition_levels": [{"charges": "+2/0", "above_valence_band_eV": 0.61, "below_conduction_band_eV": 1.05}]}}, "DD-RSH-CAM": {"method": {"name": "DD-RSH-CAM supercell at one k-point, with the atoms relaxed from where r²SCAN left them after a search in PBEsol, and corrected for its size, with r²SCAN's changes of energy in a larger supercell of 128 atoms at four k-points", "program": "Our DFT code, after the semilocal runs in VASP 6.6.1, with our own scripts for the search, the relaxations and the size correction", "known_error": "As it's run here, against 16 measured levels of s and p elements on a site (13 in Si or Ge), this method was 0.10 eV off on average, or 10% of the gap (42% at worst), and mostly too high, where guessing mid-gap is 31% off. That passed our mark. It gave no value for 2 more. The tests of the method as it's run here weren't blind: the calculation, and our rules for which values count, were refined after results on those cases had been seen, though nothing was fitted to them."}, "values": {"host_band_gap_eV": 1.78, "stable_charges": [2, 0], "transition_levels": [{"charges": "+2/0", "above_valence_band_eV": 0.66, "below_conduction_band_eV": 1.13}]}}}, "formation_energy_from_the_elements_in_mid_gap": {"about": "The guest comes from its element at 0 K, and any atom that it replaces returns to its own, so no compound limits their chemical potentials. The Fermi level is in the middle of HSE06's gap, and each method has its own lowest charge there. The elements have r²SCAN's structures and magnetic orders in each method, but for weak moments and moves worth under 0.05 eV, and any change that r²SCAN found in a larger supercell is added in each. Unless it's noted otherwise, the r²SCAN and rev-vdW-DF2 values are VASP's, shifted by our DFT code's difference from it on single points in r²SCAN. The HSE06 value comes from the same code and supercells as its levels, with no dispersion forces. The rev-vdW-DF2 value comes from single points in VASP on r²SCAN's structures and spins, at each charge within 0.5 eV of the lowest in r²SCAN. HSE06's and rev-vdW-DF2's formation energies haven't been checked against measurements.", "r²SCAN": {"program": "VASP, shifted towards our DFT code", "charge": 0, "energy_eV": -1.57}, "HSE06": {"program": "our DFT code", "charge": 0, "energy_eV": -1.44, "by_charge_with_fermi_level_at_valence_band_top_eV": {"+2": -2.66, "0": -1.44}}, "rev-vdW-DF2": {"program": "VASP, shifted towards our DFT code", "charge": 0, "energy_eV": -1.92}, "agreement": {"on_the_sign": "they agree", "spread_eV": 0.48, "spread_as_percent_of_the_mean_size": 29}}, "explaining_quantities": {"about": "These are for the first supercell, and the charges that came out stable, except those whose energy is only an estimate. Each functional relaxes from the last one's structure, and stops once it's predicted to gain under 8 meV more (16 in r²SCAN, after its first step), so distances may be a few hundredths of an Å off its own minimum, or still the last one's. One k-point can split bonds that should be equal, by as much as 6% for a soft centre in a narrow gap, and so a splitting of that size doesn't show a real distortion. A guest's move off its site may be false too. Orbitals are Kohn–Sham ones at the supercell's one k-point, which misses the band edges, and count from that functional's own valence-band top with no correction for the cell's charge, so they aren't transition levels. The nearest atoms needn't all be bonded.", "host_band_edges_on_r²SCAN's_structure_with_the_mean_potentials_aligned": {"r²SCAN": {"valence_band_top_eV": 0.0, "conduction_band_bottom_eV": 1.37}, "HSE06": {"valence_band_top_eV": -0.25, "conduction_band_bottom_eV": 1.4}}, "host_static_permittivity_in_r²SCAN_principal_values": [10.5, 10.5, 10.5], "r²SCAN": {"moments_and_shares": "within VASP's atomic spheres", "nearest_atoms_of_the_replaced_atom_Å": {"Al": [2.46, 2.46, 2.48, 2.48]}, "by_charge": {"+2": {"nearest_atoms_Å": {"Al": [1.87, 1.88], "As": [3.42, 3.42]}, "guest_off_its_site_Å": 1.06, "largest_move_of_a_host_atom_Å": 0.63, "the_cell's_moment_μB": 0, "highest_filled_orbital": {"eV": -0.23, "percent_on_the_guest": 0}, "lowest_empty_orbital": {"eV": 1.27, "percent_on_the_guest": 2}}, "0": {"nearest_atoms_Å": {"Al": [1.9, 1.9, 3.27, 3.28]}, "guest_off_its_site_Å": 1.3, "largest_move_of_a_host_atom_Å": 0.56, "the_cell's_moment_μB": 0, "highest_filled_orbital": {"eV": -0.08, "percent_on_the_guest": 0}, "lowest_empty_orbital": {"eV": 1.73, "percent_on_the_guest": 3}}}}, "HSE06": {"moments_and_shares": "Hirshfeld's and Voronoi's, in our DFT code", "nearest_atoms_of_the_replaced_atom_Å": {"Al": [2.46, 2.46, 2.49, 2.49]}, "by_charge": {"+2": {"nearest_atoms_Å": {"Al": [1.88, 1.88], "As": [3.42, 3.42]}, "guest_off_its_site_Å": 1.07, "largest_move_of_a_host_atom_Å": 0.67, "the_cell's_moment_μB": 0, "highest_filled_orbital": {"eV": -0.25, "percent_on_the_guest": 0}, "lowest_empty_orbital": {"eV": 1.65, "percent_on_the_guest": 5}}, "0": {"nearest_atoms_Å": {"Al": [1.9, 1.9, 3.26, 3.28]}, "guest_off_its_site_Å": 1.3, "largest_move_of_a_host_atom_Å": 0.57, "the_cell's_moment_μB": 0, "highest_filled_orbital": {"eV": -0.09, "percent_on_the_guest": 1}, "lowest_empty_orbital": {"eV": 2.02, "percent_on_the_guest": 4}}}}, "DD-RSH-CAM": {"moments_and_shares": "Hirshfeld's and Voronoi's, in our DFT code", "nearest_atoms_of_the_replaced_atom_Å": {"Al": [2.46, 2.46, 2.49, 2.49]}, "by_charge": {"+2": {"nearest_atoms_Å": {"Al": [1.86, 1.87], "As": [3.41, 3.41]}, "guest_off_its_site_Å": 1.07, "largest_move_of_a_host_atom_Å": 0.66, "the_cell's_moment_μB": 0, "highest_filled_orbital": {"eV": -0.26, "percent_on_the_guest": 0}, "lowest_empty_orbital": {"eV": 1.75, "percent_on_the_guest": 5}}, "0": {"nearest_atoms_Å": {"Al": [1.89, 1.89, 3.26, 3.27]}, "guest_off_its_site_Å": 1.3, "largest_move_of_a_host_atom_Å": 0.57, "the_cell's_moment_μB": 0, "highest_filled_orbital": {"eV": -0.1, "percent_on_the_guest": 1}, "lowest_empty_orbital": {"eV": 2.15, "percent_on_the_guest": 4}}}}}, "structure": {"host": {"relaxed_in": "r²SCAN", "relaxed_by": "our DFT code", "cell": {"a": 11.485}, "sites": [["Al", "16e", 0.13, 0.13, 0.13], ["Al", "16e", 0.6246, 0.6246, 0.6246], ["Sb", "4a", 0, 0, 0], ["As", "4b", 0.5, 0.5, 0.5], ["As", "24g", 0.5005, 0.25, 0.25]], "starting_structure": "an ordered model of a disordered alloy, made by putting other elements into a structure from the Materials Project or the Crystallography Open Database and relaxing it with the learned potential PET-OMat"}, "defect_in_r²SCAN": {"supercell_vectors_Å": [[0.0, 11.485, 0.0], [-11.485, 0.0, 0.0], [0.0, 0.0, 11.485]], "the_16_nearest_atoms_from_the_guest_by_charge_Å": {"+2": [["Al", -0.6, -1.25, 1.25], ["Al", -0.61, 1.26, -1.26], ["As", -1.85, 0.04, 2.87], ["As", -1.85, -2.87, -0.04], ["As", -1.86, 2.88, 0.04], ["As", -1.86, -0.04, -2.88], ["Al", 2.87, -1.78, -1.8], ["Al", -3.26, -1.42, -1.42], ["Al", -3.26, 1.42, 1.42], ["Al", 2.87, 1.8, 1.78], ["Sb", 1.01, -2.72, 2.72], ["Sb", 1.01, 2.72, -2.72], ["As", 1.03, 2.9, 2.89], ["As", 1.03, -2.89, -2.9], ["Al", -0.39, 1.43, 4.32], ["Al", -0.39, -4.32, -1.43]], "0": [["Al", 0.35, -1.33, -1.32], ["Al", 0.35, 1.32, 1.33], ["Al", -2.96, 0.98, -0.98], ["Al", -2.94, -1.03, 1.03], ["As", 1.63, 2.89, -0.04], ["As", 1.63, 0.04, -2.89], ["As", 1.62, -2.9, 0.05], ["As", 1.62, -0.05, 2.9], ["Al", 3.08, 1.46, -1.46], ["Al", 3.07, -1.47, 1.47], ["Sb", -1.45, 2.62, -2.62], ["Sb", -1.42, -2.66, 2.66], ["As", -1.25, -2.75, -2.73], ["As", -1.25, 2.73, 2.75], ["As", 4.44, -0.01, 0.01], ["Al", 0.12, 4.3, -1.38]]}}}, "notes": {"on all the methods": ["Charges from +2 to −2 were calculated, in a supercell of 64 atoms whose images lie 11.5 Å apart. There, at one mean-value k-point, away from Γ, VASP relaxed 106 defect structures with PBEsol, and then, with r²SCAN, the best at each charge that the defect held. A relaxation stops, often at its first step in the second functional, once it is predicted to gain under 4 meV more in the first or 8 meV in the second (16 after its first step), and that gain is counted. One that runs out of steps may have up to 50 meV left. The size correction (after Kumagai and Oba) uses a static permittivity of 10.5. Of the structures in PBEsol, 60 began from random distortions on the reported site, at charges of +2, +1, 0, −1 and −2, and two of these came to no usable end. Where PBEsol left other forms near the best there, the lowest few were relaxed in r²SCAN too. Last, eight in PBEsol began from the best structure of a nearby charge. That stage found no clearly lower state that is counted. Each of two sites of As had its own search through the charges. The numbers here are for the site As2, on which the defect costs least in r²SCAN, to within 0.05 eV, at a charge of 0.", "The levels on the other site are only for information, and are from r²SCAN's energies in the first supercell, counted from HSE06's valence-band top. On As1 it costs 0.57 eV more in mid-gap, and has (+2/0) at 0.65 eV.", "Only the nearest neighbours are listed, so longer bonds may be left out.", "An element's sites are numbered in the order in which the structure lists them.", "Every value leaves out spin–orbit coupling, which in r²SCAN narrows the host's gap by 0.13 eV (9%).", "The host was relaxed with its symmetry kept. On a coarser k-mesh that both codes took, VASP's gap with the supercell's PAW files differs from our DFT code's in HSE06 by +0.020 eV (+1.2%), and in DD-RSH-CAM by +0.085 eV (+4.8%). The conduction-band bottom is set by our DFT code's gap, so depths below it from VASP's cells would change by as much against VASP's own.", "DD-RSH-CAM's share of exact exchange comes from the electronic permittivity in r²SCAN, and wasn't made self-consistent. Fitted to the screening in the random-phase approximation on r²SCAN's bands, its inverse range is 1.18 Å⁻¹.", "The search can still miss a lower structure. In 91 settled defects of a random sample, twelve further random starting structures at each charge that they held lowered the least energy at some Fermi level by over 0.1 eV in 11, in r²SCAN's first supercell. The median of those falls was 0.4 eV (17% of the gap), and the largest 1.9 eV. Counting unstable charges too, 27 of 424 states fell by over 0.1 eV. This record's values include no such further random structures.", "To scale any error here, 0.1 eV is 6% of this crystal's gap in HSE06. The tests and other runs of ours that the methods' notes cite mostly used earlier builds of the programs."], "on r²SCAN": ["Aligned by the mean electrostatic potential, HSE06's valence-band top lies 0.25 eV below r²SCAN's, and its conduction-band bottom 0.03 eV above r²SCAN's, whose gap is 1.37 eV with the supercell's settings. Unless it is said below, a deep level stays put while those edges move, so its depth changes by that edge's shift.", "With r²SCAN, VASP also relaxed the states that are stable or nearly so in a larger supercell, of 128 atoms whose images lie 16.2 Å apart, and corrected them likewise. That changed their energies by +0.03 eV at +2, +0.02 eV at +1, −0.12 eV at 0, −0.08 eV at −1 and +0.06 eV at −2. In that cell they and the perfect crystal were last relaxed with four k-points in place of one, which by itself changed their energies by up to 0.03 eV. The results include those changes, while the structures and the relaxation that follows a capture are the first cell's. Any other charge takes the change of the nearest one that was repeated. Counting from the valence-band top, the first cell alone gave (+2/0) at 0.69 eV. A still larger cell might move the formation energy by up to as much again, either way.", "The level (+2/0) takes more than one electron at once (negative U), and there the charge +1 lies 0.18 eV higher. No negative state was found to be stable in the gap (though the crossing (0/−1) lies only 0.25 eV inside the conduction band).", "At a charge of +2, it has 2 Al at 1.88 Å, where As had 4 Al at 2.46 to 2.49 Å (of which 2 Al are now 3.83 Å away), and lies 1.1 Å off the site. At a charge of 0, it has 2 Al at 1.90 Å, where As had 4 Al at 2.46 to 2.49 Å (of which 2 Al are now 3.28 Å away), and lies 1.3 Å off the site.", "At a charge of −2 it or the atoms near it can rearrange, but the best such structure that was found misses being stable by 0.38 eV where it comes nearest: it has 2 Al at 1.76 to 1.95 Å, where As had 4 Al at 2.46 to 2.49 Å (of which 2 Al are now 3.11 to 3.19 Å away), and lies 1.2 Å off the site, and one Al atom has moved 1.3 Å towards the defect's site.", "These energies put the crystal 20 meV per atom above its competing phases of other formulas, which is within the functional's error, so it is taken as level with them, which narrows the chemical potentials' range or fixes them.", "At a charge of +2 the defect can capture an electron from the conduction-band bottom, which frees 0.86 eV. The atoms then move, by 3.3 amu^½ Å in mass-weighted distance, and give 0.34 eV to phonons, so the emission peaks at 0.53 eV. Of that relaxation, 0.03 eV is the correction for the cell's size, mostly for the ions' polarisation beyond it. The motion and its forces are only those within the cell. By the forces that set off that motion, the phonons' mean energy is 16 meV, and so the Huang–Rhys factor is 20. That makes the band 0.17 eV wide at half its height in the cold, and 0.32 eV at 300 K. The two states' parabolas cross 0.21 eV up, which is the classical barrier to capture without light. Any error in HSE06's gap passes into these energies. This capture is at the level (+2/+1), 0.79 eV above the valence-band top and 0.86 eV below the conduction-band bottom. That isn't among the levels above, since the state at a charge of +1 misses being stable by 0.18 eV where it comes nearest. In that state, with one unpaired electron and 50% of the atoms' spin on two Al, it has 2 Al at 1.86 Å, where As had 4 Al at 2.46 to 2.49 Å (of which 2 Al are now 3.51 Å away), and lies 1.1 Å off the site. Stiff modes rule the phonons' mean energy, so the Huang–Rhys factor is a lower bound. In our tests of an earlier version of this method in GaN, emission peaks were 0.15 to 0.9 eV too low, or 4 to 26% of its gap.", "F₂ is taken as no richer than at 1000 K and 1 bar, and all else is at 0 K.", "The chemical potentials rest on energies at 0 K in r²SCAN, by our DFT code, of the elements, the host and any competing phases, each relaxed within its symmetry and searched for lower magnetic states in small cells. Those phases were picked from lists of known and predicted crystals by earlier calculations and learned potentials' estimates, so one may have been missed. Unmeasured cells that seem to be only the host with a little of the guest weren't counted."], "on HSE06": ["Our DFT code then relaxed the perfect cell and five of the defect's structures in HSE06, on the same lattice. The perfect cell's atoms moved by up to 0.01 Å, which gained 0.00 eV, and the defect's structures were given the same moves beforehand. The valence-band top and the gap of 1.66 eV are HSE06's by our DFT code for the crystal's own cell, whose atoms were relaxed likewise, but on a k-mesh and with its symmetry kept. That widened the gap by 0.01 eV.", "At each structure's end our DFT code searched for a lower electronic state, with the net spin free. The atoms were held in that search, so it can miss a state that is lower only once they have moved. For the states that count it found none more than 0.03 eV lower.", "With r²SCAN, VASP also relaxed the states that are stable or nearly so in a larger supercell, of 128 atoms whose images lie 16.2 Å apart, and corrected them likewise. That changed their energies by +0.03 eV at +2, +0.02 eV at +1, −0.12 eV at 0, −0.08 eV at −1 and +0.06 eV at −2. In that cell they and the perfect crystal were last relaxed with four k-points in place of one, which by itself changed their energies by up to 0.03 eV. HSE06 wasn't run in that cell, and its energies at those charges are given the same changes. Any other charge takes the change of the nearest one that was repeated.", "As the Fermi level rises through the gap, the defect's charge goes from +2 to 0. (+2/0) lies 0.61 eV above the valence-band top and 1.05 eV below the conduction-band bottom. It takes more than one electron at once (negative U), and there the charge +1 lies 0.27 eV higher. No negative state was found to be stable in the gap (though the crossing (0/−1) lies only 0.25 eV inside the conduction band).", "Counting from the valence-band top, the study from r²SCAN's energies, in HSE06's gap of 1.65 eV on r²SCAN's structure, has (+2/0) at 0.61 eV.", "At a charge of +2, it has 2 Al at 1.88 Å, where As had 4 Al at 2.46 to 2.49 Å (of which 2 Al are now 3.87 Å away), and lies 1.1 Å off the site. At a charge of 0, it has 2 Al at 1.90 Å, where As had 4 Al at 2.46 to 2.49 Å (of which 2 Al are now 3.27 Å away), and lies 1.3 Å off the site.", "At a charge of −2 it can rearrange, but the best such structure that was found misses being stable by 0.29 eV where it comes nearest: it has 2 Al at 1.75 to 1.95 Å, where As had 4 Al at 2.46 to 2.49 Å (of which 2 Al are now 3.12 to 3.21 Å away), and lies 1.2 Å off the site, and one Al atom has moved 1.3 Å towards the defect's site.", "The defect's own relaxation in HSE06 gained 0.01 eV at +2, 0.00 eV at +1, 0.01 eV at 0, 0.02 eV at −1 and 0.02 eV at −2.", "The following capture's numbers are only for information, and aren't settled, since one of its two states isn't counted as stable. At a charge of +1 the defect can capture a hole from the valence-band top, which frees 0.88 eV. The atoms then move, by 3.6 amu^½ Å in mass-weighted distance, and give 0.60 eV to phonons, so the emission peaks at 0.28 eV. Of that relaxation, 0.03 eV is the correction for the cell's size, mostly for the ions' polarisation beyond it. The motion and its forces are only those within the cell. By the forces that set off that motion, the phonons' mean energy is 25 meV, and so the Huang–Rhys factor is 24. That makes the band 0.29 eV wide at half its height in the cold, and 0.43 eV at 300 K. The two states' parabolas cross 0.03 eV up, which is the classical barrier to capture without light. Any error in HSE06's gap passes into these energies. This capture is at the level (+2/+1), 0.88 eV above the valence-band top and 0.78 eV below the conduction-band bottom. That isn't among the levels above, since the state at a charge of +1 misses being stable by 0.27 eV where it comes nearest. In that state, with one unpaired electron and 51% of the atoms' spin on two Al, it has 2 Al at 1.87 Å, where As had 4 Al at 2.46 to 2.49 Å (of which 2 Al are now 3.51 Å away), and lies 1.1 Å off the site."], "on DD-RSH-CAM": ["Our DFT code then relaxed the perfect cell and five of the defect's structures in DD-RSH-CAM, on the same lattice. The perfect cell's atoms moved by up to 0.01 Å, which gained 0.00 eV, and the defect's structures were given the same moves beforehand. The valence-band top and the gap of 1.78 eV are DD-RSH-CAM's by our DFT code for the crystal's own cell, whose atoms were relaxed likewise, but on a k-mesh and with its symmetry kept. That hardly changed the gap. DD-RSH-CAM's share of exact exchange falls from 100% at short range to 12% at long range, which is the inverse of the crystal's electronic permittivity, and is half way between at 0.4 Å.", "At each structure's end our DFT code searched for a lower electronic state, with the net spin free. The atoms were held in that search, so it can miss a state that is lower only once they have moved. For the states that count it found none more than 0.03 eV lower.", "With r²SCAN, VASP also relaxed the states that are stable or nearly so in a larger supercell, of 128 atoms whose images lie 16.2 Å apart, and corrected them likewise. That changed their energies by +0.03 eV at +2, +0.02 eV at +1, −0.12 eV at 0, −0.08 eV at −1 and +0.06 eV at −2. In that cell they and the perfect crystal were last relaxed with four k-points in place of one, which by itself changed their energies by up to 0.03 eV. DD-RSH-CAM wasn't run in that cell, and its energies at those charges are given the same changes. Any other charge takes the change of the nearest one that was repeated.", "As the Fermi level rises through the gap, the defect's charge goes from +2 to 0. (+2/0) lies 0.66 eV above the valence-band top and 1.13 eV below the conduction-band bottom. It takes more than one electron at once (negative U), and there the charge +1 lies 0.24 eV higher. No negative state was found to be stable in the gap (though the crossing (0/−2) lies only 0.06 eV inside the conduction band).", "Counting from the valence-band top, the study from r²SCAN's energies, in HSE06's gap of 1.7 eV, has (+2/0) at 0.61 eV. That puts (+2/0) 1.04 eV below HSE06's conduction-band bottom.", "At a charge of +2, it has 2 Al at 1.86 Å, where As had 4 Al at 2.46 to 2.49 Å (of which 2 Al are now 3.87 Å away), and lies 1.1 Å off the site. At a charge of 0, it has 2 Al at 1.89 Å, where As had 4 Al at 2.46 to 2.49 Å (of which 2 Al are now 3.27 Å away), and lies 1.3 Å off the site.", "At a charge of −2 it can rearrange, but the best such structure that was found misses being stable by 0.13 eV where it comes nearest: it has 2 Al at 1.74 to 1.93 Å, where As had 4 Al at 2.46 to 2.49 Å (of which 2 Al are now 3.11 to 3.20 Å away), and lies 1.2 Å off the site, and one Al atom has moved 1.3 Å towards the defect's site.", "The defect's own relaxation in DD-RSH-CAM gained 0.03 eV at +2, 0.03 eV at +1, 0.03 eV at 0, 0.05 eV at −1 and 0.05 eV at −2.", "The following capture's numbers are only for information, and aren't settled, since one of its two states isn't counted as stable. At a charge of +1 the defect can capture a hole from the valence-band top, which frees 0.89 eV. The atoms then move, by 3.5 amu^½ Å in mass-weighted distance, and give 0.55 eV to phonons, so the emission peaks at 0.34 eV. Of that relaxation, 0.03 eV is the correction for the cell's size, mostly for the ions' polarisation beyond it. The motion and its forces are only those within the cell. By the forces that set off that motion, the phonons' mean energy is 25 meV, and so the Huang–Rhys factor is 23. That makes the band 0.28 eV wide at half its height in the cold, and 0.41 eV at 300 K. The two states' parabolas cross 0.05 eV up, which is the classical barrier to capture without light. Any error in DD-RSH-CAM's gap passes into these energies. This capture is at the level (+2/+1), 0.89 eV above the valence-band top and 0.89 eV below the conduction-band bottom. That isn't among the levels above, since the state at a charge of +1 misses being stable by 0.24 eV where it comes nearest. In that state, with one unpaired electron and 50% of the atoms' spin on two Al, it has 2 Al at 1.85 Å, where As had 4 Al at 2.46 to 2.49 Å (of which 2 Al are now 3.55 Å away), and lies 1.2 Å off the site."]}, "run_times": ["HSE06 single point, with a search for lower states, in our DFT code, 2 runs (64 atoms): 184 to 947 s each on 8 vCPUs (AMD EPYC, Intel Xeon).", "HSE06 relaxation, with a search for lower states, in our DFT code, 6 runs (64 atoms): 316 to 1,904 s each on 8 vCPUs (AMD EPYC, Intel Xeon).", "HSE06 band edges of the host in our DFT code, 2 runs (16 atoms): 31 to 32 s each on 16 vCPUs (AMD EPYC).", "HSE06 relaxation of the host's own cell in our DFT code (16 atoms): 30 s on 8 vCPUs (AMD EPYC).", "DD-RSH-CAM single point, with a search for lower states, in our DFT code, 2 runs (64 atoms): 484 to 530 s each on 8 vCPUs (AMD EPYC, Intel Xeon).", "DD-RSH-CAM relaxation, with a search for lower states, in our DFT code, 6 runs (64 atoms): 452 to 2,812 s each on 8 vCPUs (AMD EPYC, Intel Xeon).", "DD-RSH-CAM band edges of the host in our DFT code (16 atoms): 56 s on 16 vCPUs (AMD EPYC).", "DD-RSH-CAM relaxation of the host's own cell in our DFT code (16 atoms): 45 s on 8 vCPUs (AMD EPYC).", "HSE06 single point of a reference in our DFT code, 2 runs (2 atoms): 5 to 57 s each on 8 vCPUs (AMD EPYC).", "r²SCAN single point, with a search for lower states, in our DFT code, 3 runs (64 atoms): 81 to 101 s each on 8 vCPUs (AMD EPYC, Intel Xeon).", "r²SCAN single point of a reference in our DFT code, 2 runs (2 atoms): 5 to 6 s each on 8 vCPUs (AMD EPYC)."]}